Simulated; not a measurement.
{"formula": "Hg3BeS4", "space_group": "I-42m", "property": "Seebeck coefficient against doping and temperature", "of": {"carriers": "holes"}, "method": {"name": "Boltzmann equation at a constant relaxation time, on r²SCAN's bands with spin–orbit coupling", "program": "The DFT code and BoltzTraP2 26.3.1", "known_error": "In our tests on 18 doped crystals with gaps under 1 eV in r²SCAN, it missed 76 measured coefficients by 24 μV/K in the median, and nine in ten by under 100."}, "notes": ["BoltzTraP2 interpolated the bands from 179 k-points that symmetry leaves distinct, and misses further points near the edges by about 1 meV.", "Each mass is that of one parabolic band with as many holes and the same conductivity or Seebeck coefficient. Those are of the holes alone, and count the undoped crystal's own among them.", "The values without an axis are for grains of all orientations side by side.", "While one sign of carrier conducts, the coefficient depends on how the relaxation time changes with energy, and not on its length. The second set of values has scattering in proportion to the density of states, which in doped crystals missed measurements by more, nearly always falling short, and sometimes had the wrong sign.", "Doping only moves the Fermi level in the static crystal's bands, which is crude at 10²¹ per cm³. Phonon drag and polarons are left out, and whether the crystal can be so doped or so heated isn't calculated."], "caution": "Some of these results are doubtful; see the notes after them.", "values": {"net_doping_per_cm3": [1e+18, 1e+19, 1e+20, 1e+21], "seebeck_coefficient_microvolt_per_K": {"300 K": [552, 357, 187, 82], "600 K": [687, 491, 300, 141], "900 K": [251, 547, 361, 179]}, "seebeck_coefficient_with_scattering_by_density_of_states_microvolt_per_K": {"300 K": [444, 253, 96, 33], "600 K": [496, 377, 194, 69], "900 K": [-479, 75, 258, 107]}, "seebeck_coefficient_by_axis_microvolt_per_K": {"a": {"300 K": [548, 353, 181, 85], "600 K": [685, 490, 300, 145], "900 K": [214, 548, 363, 183]}, "c": {"300 K": [559, 365, 197, 76], "600 K": [690, 493, 301, 134], "900 K": [321, 546, 357, 173]}}, "conductivity_over_relaxation_time_1e18_per_ohm_m_s": {"300 K": [0.033, 0.32, 3.1, 27], "600 K": [0.029, 0.29, 2.8, 25], "900 K": [0.044, 0.25, 2.5, 23]}, "conductivity_over_relaxation_time_by_axis_1e18_per_ohm_m_s": {"a": {"300 K": [0.031, 0.31, 3.0, 24], "600 K": [0.027, 0.27, 2.6, 23], "900 K": [0.043, 0.24, 2.3, 21]}, "c": {"300 K": [0.035, 0.35, 3.4, 33], "600 K": [0.033, 0.32, 3.2, 29], "900 K": [0.046, 0.29, 2.8, 26]}}, "undoped_seebeck_coefficient_microvolt_per_K": {"600 K": -472, "900 K": -305}, "undoped_seebeck_coefficient_with_scattering_by_density_of_states_microvolt_per_K": {"600 K": -627, "900 K": -399}, "undoped_seebeck_coefficient_by_axis_microvolt_per_K": {"a": {"600 K": -495, "900 K": -322}, "c": {"600 K": -419, "900 K": -268}}, "undoped_conductivity_over_relaxation_time_1e18_per_ohm_m_s": {"600 K": 0.0026, "900 K": 0.064}, "undoped_conductivity_over_relaxation_time_by_axis_1e18_per_ohm_m_s": {"a": {"600 K": 0.0027, "900 K": 0.066}, "c": {"600 K": 0.0024, "900 K": 0.059}}, "undoped_carriers_of_each_sign_per_cm3": {"600 K": 1.1e+16, "900 K": 3.2e+17}, "fermi_level_below_the_valence_band_top_eV": {"300 K": [-0.09, -0.03, 0.05, 0.18], "600 K": [-0.26, -0.14, -0.01, 0.16], "900 K": [-0.45, -0.28, -0.09, 0.12]}, "conductivity_mass_in_electron_masses": {"300 K": [0.87, 0.87, 0.9, 1.0], "600 K": [0.99, 0.99, 1.0, 1.1], "900 K": [1.1, 1.1, 1.1, 1.2]}, "seebeck_mass_in_electron_masses": {"300 K": [1.6, 1.6, 1.8, 2.8], "600 K": [2.3, 2.3, 2.4, 2.8], "900 K": [2.5, 2.5, 2.6, 2.7]}, "highest_power_factor_over_relaxation_time_1e10_W_per_m_K2_s": {"300 K": 18, "600 K": 50, "900 K": 73}, "doping_at_that_power_factor_per_cm3": {"300 K": 1e+21, "600 K": 1e+21, "900 K": 1e+21}, "seebeck_coefficient_at_that_power_factor_microvolt_per_K": {"300 K": 82, "600 K": 141, "900 K": 179}, "with_a_coefficient_of_at_least_100_microvolt_per_K": {"highest_power_factor_over_relaxation_time_1e10_W_per_m_K2_s": {"300 K": 17}, "doping_at_that_power_factor_per_cm3": {"300 K": 6e+20}, "seebeck_coefficient_at_that_power_factor_microvolt_per_K": {"300 K": 101}}, "gap_of_these_bands_eV": 0.78}, "structure": {"cell": {"a": 5.661, "c": 11.19}, "sites": [["Hg", "2a", 0, 0, 0], ["Hg", "4d", 0, 0.5, 0.25], ["Be", "2b", 0, 0, 0.5], ["S", "8i", 0.2164, 0.2164, 0.39]], "relaxed_in": "r²SCAN", "starting_structure": "a calculated one from the Open Quantum Materials Database"}, "ground_state": {"method": "r²SCAN", "program": "dft", "energy_above_hull_meV_per_atom": 50, "magnetic_order": "none"}, "notes_on_the_results": {"notes": ["The undoped crystal's own electrons and holes change the coefficient by 10 μV/K or more up to 10¹⁸ per cm³ at 900 K, and the second set's often at heavier doping and lower temperature too. Those values hang on the gap, and on giving electrons and holes the same relaxation time. r²SCAN usually makes a gap too narrow. HSE06 gives these bands a gap of 1.38 eV.", "The bands have a gap of 0.78 eV, against a gap of 0.79 eV without spin–orbit coupling.", "Within 0.3 eV of their top, the valence bands have maxima at Γ (one valley), at Γ (one valley, 0.03 eV lower) and at a point near k = (0.58, 0, 0) (4 valleys, in one spin–orbit branch, 0.21 eV lower). Here k is in the reciprocal axes of the conventional cell. Valleys with a barrier of under 15 meV between them count as one. Where the coupling parts the spins, a valley that is named for a point may lie beside it.", "The undoped values hang on the gap, and the coefficient above all on the assumption that electrons and holes have the same relaxation time. At 600 K they hold only for a perfect crystal, since a real one's defects can outnumber so few carriers. At 300 K the gap is too wide for the sums to give them.", "The highest power factor is sought among the dopings of 10¹⁷ to 10²¹ per cm³ that give the coefficient the carriers' own sign, and leave the Fermi level within 0.5 eV of the gap. At 300, 600 and 900 K it is still rising at one of those limits. At 300 K its coefficient is under 100 μV/K in size, so the carriers' own conduction of heat would leave a poor thermoelectric.", "The remaining notes are on the crystal's structure and ground state.", "Without spin–orbit coupling, a narrow gap in r²SCAN of a compound of Sb, Te, Hg or Tl can be too wide as well as too narrow."]}, "run_times": {"this_property": ["r²SCAN+SOC single point with band energies, 4 runs (8 atoms, 5×5×5 k-mesh): from 11 s (bands at 20 k-points) to 23 s (bands at 97 k-points) on 16 vCPUs (AMD EPYC), summing to 66 s.", "BoltzTraP2, band interpolation and Boltzmann transport (8 atoms, 10 bands, 179 irreducible k-points): 8 s on 4 vCPUs (AMD EPYC).", "BoltzTraP2, band interpolation and search for valleys (8 atoms, 10 bands, 179 irreducible k-points): 7 s on 4 vCPUs (AMD EPYC).", "Together these used 19 vCPU-minutes."]}}